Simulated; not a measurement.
{"formula": "ZnSb4(NH3)6S7", "space_group": "P-1", "property": "refractive index and optical absorption", "method": {"name": "r²SCAN+rVV10 by independent particles, moved to HSE06's gap, without excitons, local fields, phonons or spin–orbit coupling", "program": "dft", "known_error": "In our tests on 54 crystals with direct gaps over 1.2 eV, it missed the refractive index measured below the gap by 3% on average, while Abbe numbers were about a quarter too high, and absorption near the edge was often only half the measured."}, "notes": ["Local fields would lower the index and the absorption most for light polarised perpendicular to its layers. In our tests on four layered semiconductors, that index less the one within the layers was 0.2 to 0.6 too high, so a large birefringence may be half the real one, and a small one many times too small or of the wrong sign. If p, d or f levels of Sb form a band edge, spin–orbit coupling mixes them, which can brighten a weak or forbidden transition, though not one that parity forbids.", "The onsets share the error of HSE06's gap. In our tests on 150 semiconductors to which it gave 1 to 4 eV, HSE06 missed the measured gap by 0.3 eV on average, and was up to about 1 eV too narrow in ionic ones.", "Coordinates of k are in the reciprocal axes of the conventional cell.", "The remaining notes are on the crystal's structure and ground state.", "The gap in r²SCAN+rVV10 is typically 20 to 30% too narrow, by our tests."], "caution": "Some of these results are doubtful; see the notes after them.", "structure": {"cell": {"a": 7.16, "b": 11.677, "c": 12.421, "alpha": 104.56, "beta": 89.63, "gamma": 99.84}, "sites": [["Zn", "2i", 0.17, 0.2453, 0.3397], ["Sb", "2i", 0.1864, 0.216, 0.815], ["Sb", "2i", 0.2626, 0.5238, 1.0025], ["Sb", "2i", 0.2839, 0.7016, 0.2865], ["Sb", "2i", 0.3772, 0.8851, 0.0635], ["N", "2i", -0.0069, 0.3736, 0.3124], ["N", "2i", 0.0883, 0.8644, 0.6249], ["N", "2i", 0.1366, 0.1481, 0.1628], ["N", "2i", 0.2091, 0.3485, 0.5111], ["N", "2i", 0.3493, 0.1233, 0.372], ["N", "2i", 0.4279, 0.3593, 0.3076], ["H", "2i", 0.0664, 0.1923, 0.1198], ["H", "2i", 0.0503, 0.6293, 0.7664], ["H", "2i", 0.0676, 0.9341, 0.5937], ["H", "2i", 0.0658, 0.4585, 0.3456], ["H", "2i", 0.122, 0.3109, 0.5629], ["H", "2i", 0.1245, 0.6353, 0.6418], ["H", "2i", 0.0624, 0.0629, 0.1471], ["H", "2i", 0.1611, 0.8124, 0.5666], ["H", "2i", 0.1772, 0.8998, 0.6932], ["H", "2i", 0.1849, 0.4336, 0.5203], ["H", "2i", 0.2645, 0.1451, 0.1269], ["H", "2i", 0.2768, 0.0408, 0.3744], ["H", "2i", 0.3452, 0.3562, 0.5401], ["H", "2i", 0.4167, 0.4481, 0.332], ["H", "2i", 0.4478, 0.1068, 0.3132], ["H", "2i", 0.4237, 0.1583, 0.4461], ["H", "2i", 0.4673, 0.651, 0.6424], ["H", "2i", 0.4731, 0.3427, 0.2281], ["S", "2i", 0.0336, 0.6481, 0.9799], ["S", "2i", 0.0579, 0.8429, 0.3471], ["S", "2i", 0.2806, 0.4235, 0.8005], ["S", "2i", 0.3048, 0.6394, 0.4513], ["S", "2i", 0.344, 0.9483, 0.8864], ["S", "2i", 0.4362, 0.1329, 0.6915], ["S", "2i", 0.4663, 0.2835, 0.0151]], "relaxed_in": "r²SCAN+rVV10", "starting_structure": "a calculated one from the Materials Project"}, "values": {"refractive_index_at_long_wavelengths": 2.37, "electronic_permittivity": 5.59, "refractive_index_at_589_nm": 2.6, "refractive_index_at_589_nm_by_polarisation": {"at 7° from c": 2.49, "at 38° from a": 2.59, "at 49° from b": 2.71}, "birefringence_at_long_wavelengths": 0.147, "birefringence_at_589_nm": 0.228, "abbe_number": null, "onset_of_direct_absorption_at_1_per_μm_eV": 2.63, "onset_above_band_gap_eV": 0.12, "onset_of_direct_absorption_at_10_per_μm_eV": 2.78, "direct_absorption_at_589_nm_per_μm": 0, "efficiency_of_an_ideal_solar_cell_0.5_μm_thick_by_direct_absorption_percent": 9.6}, "ground_state": {"method": "r²SCAN+rVV10", "program": "dft", "energy_above_hull_meV_per_atom": 0, "magnetic_order": "none"}, "notes_on_the_results": {"notes": ["Every transition is moved up by 0.48 eV, which makes the least direct gap 2.62 eV, as in HSE06. The band gap in HSE06 is 2.51 eV, and without phonons nothing is absorbed between the two.", "The transition across r²SCAN+rVV10's least direct gap, at a point near k = (0.3, 0.2, 0), is weak: its Kane energy 2|p|²/m is 0.19 eV, as a mean over polarisations. The first transition at that point whose mean Kane energy is 1 eV or more lies 1.01 eV higher.", "The polarisations' onsets lie close together: their spread, from where one reaches 1 per μm to where all do, is 0.07 eV.", "Up to 10 eV, the mean ε₂, smoothed by 0.1 eV, has peaks of 6.9 at 4.3 eV and 7.1 at 4.9 eV.", "The mean index rises by 0.3140 from 656 to 486 nm, for an Abbe number of 5.1, which doesn't count, since the crystal absorbs at or near those wavelengths.", "Sunlight (AM1.5G) offers 6.1 mA/cm² above the band gap of 2.51 eV, of which a film 500 nm thick on a mirror, with no reflection at its front, absorbs 4.7 by direct transitions. With only the radiative loss of a perfect absorber with that gap, a film's efficiency would be 9.6%.", "Spin–orbit coupling, which is left out, narrows the least direct gap by 0.05 eV, and may move the onsets by as much."]}, "run_times": {"this_property": ["HSE06 single point with band energies (72 atoms, 6 k-points, bands at 9 k-points): 64 s on 32 vCPUs (AMD EPYC).", "r²SCAN+rVV10 single point with independent-particle optics (72 atoms, 20 k-points, 374 bands, k·p interpolation between the k-points): 1.9 min on 16 vCPUs (Intel Xeon).", "r²SCAN+rVV10 single point with independent-particle optics (72 atoms, 20 k-points, 1 k-point for the optics, 101 empty bands): 72 s on 16 vCPUs (AMD EPYC).", "Together these used 84 vCPU-minutes."]}}